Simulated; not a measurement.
{"formula": "SrBi2Ta2O9", "space_group": "Cmc2_1", "property": "band gap under pressure", "method": {"name": "r²SCAN+rVV10, from cells of slightly less and more volume with the shape and atoms relaxed, at 0 K", "program": "dft", "known_error": "In our tests of r²SCAN on nine mostly stiff crystals without moments, the gap's dE/d ln V was on average 1.0 eV from the measured one and its dE/dP 7 meV per GPa, though a soft crystal's error per GPa can be many times that."}, "notes": ["The slopes leave out spin–orbit coupling, which can change them.", "The remaining notes are on the crystal's structure and ground state.", "A crystal with this formula and space group has been made, but this one began from another, predicted structure, and needn't have the same arrangement of atoms.", "Without spin–orbit coupling, a wide gap in r²SCAN+rVV10 of an oxide of Bi is typically within about 10% of the measured edge of absorption.", "With spin–orbit coupling a gap in r²SCAN+rVV10 is usually too narrow, so it needn't be nearer the real one than the gap without."], "caution": "Some of these results are doubtful; see the notes after them.", "structure": {"cell": {"a": 30, "b": 5.529, "c": 5.512}, "sites": [["Sr", "4a", 0, 0.2452, 0], ["Bi", "8b", 0.1978, 0.2712, 0.564], ["Ta", "8b", 0.0691, 0.2536, 0.5001], ["O", "4a", 0, 0.2089, 0.5018], ["O", "8b", 0.0556, 0.5009, 0.7503], ["O", "8b", 0.0685, -0.0011, 0.2522], ["O", "8b", 0.131, 0.324, 0.5017], ["O", "8b", 0.2154, 0.39, 0.2151]], "relaxed_in": "r²SCAN+rVV10", "starting_structure": "a calculated one from the Materials Project"}, "values": {"gap_slope_with_pressure_meV_per_GPa": null, "gap_slope_with_log_volume_eV": null, "least_direct_gap_slope_with_log_volume_eV": null, "hydrostatic_bulk_modulus_GPa": null}, "ground_state": {"method": "r²SCAN+rVV10", "program": "dft", "energy_above_hull_meV_per_atom": 120, "band_gap_eV": 2.67, "band_gap_with_spin_orbit_eV": 2.4, "magnetic_order": "none"}, "notes_on_the_results": {"notes": ["Under pressure the structure rearranges, with atoms moving by up to 0.19 Å, so the numbers that follow may be far off, and don't count as results. With 2% less and more volume (steps of 0.02 in ln V), and the shape and atoms relaxed, the pressure changes by +0.84 and −1.28 GPa, which is a bulk modulus of 53.1 GPa. Each 1% of volume changes a by 0.57%, b by 0.24% and c by 0.19%. The r²SCAN+rVV10 gap changes by +27 meV when squeezed and by +20 meV when stretched. Those make no single slope. The squeezed side alone gives a dE/d ln V of −1.35 eV and the stretched side 0.99, and neither counts as a result. The least direct gap changes by +19 meV when squeezed and by +25 meV when stretched. Those make no single slope. The squeezed side alone gives a dE/d ln V of −0.97 eV and the stretched side 1.23, and neither counts as a result.", "Its elastic constants didn't settle whether the structure is mechanically stable, and these results are for it with its symmetry kept.", "The remaining notes are on the crystal's structure and ground state.", "The crystal's relaxation moved far from the starting structure.", "The crystal lies 120 meV per atom above another structure of this formula, a measured one (COD 1525918) in space group Cmc2_1 too but with its atoms arranged differently."]}, "run_times": {"this_property": ["r²SCAN+rVV10 relaxation in a fixed cell, 8 runs (28 atoms, 96 k-points): from 28 s (2 steps) to 2.8 min (7 steps) on 16 vCPUs (AMD EPYC), summing to 9.6 min.", "r²SCAN+rVV10 single point with band energies, 3 runs (28 atoms, bands at 38 k-points): from 20 s (32 k-points) to 21 s (20 k-points) on 16 vCPUs (AMD EPYC), summing to 62 s.", "Together these used 2.8 vCPU-hours."]}}